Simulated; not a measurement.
{"property": "capture of carriers at a defect's level", "host": "zinc-blende InP", "formula": "InP", "space_group": "F-43m", "defect": "Fe on a site of In", "symbol": "Fe_In", "level": "(0/-1)", "series": ["Capture at the levels of Fe_In in zinc-blende InP", "Capture at the (0/-1) level of Fe_In in zinc-blende InP, alone and with a neighbouring defect", "Capture at the (0/-1) level of defects on a site of In in zinc-blende InP", "Capture at the (0/-1) level of Fe on a cation's site, in several hosts"], "method": "Every value is calculated by DFT, and not measured, in our plane-wave PAW DFT code. Each is under its method's name: the screened hybrid HSE06; DD-r²SCAN, which is r²SCAN with a share of 1/ε∞ = 0.103 of unscreened exact exchange; the middle-range hybrid HISS; or plain r²SCAN, whose gap is too narrow. The cell has 216 sites, on r²SCAN's lattice, with one mean-value k-point and smooth cutoffs centred on 390 eV (HSE06 and HISS) and 510 eV (DD-r²SCAN and r²SCAN). Each charge's start came from a search of many sites, shapes and spins in r²SCAN and HSE06. HSE06 relaxed those starts. To find two states that a downhill path joins, one charge's structure is then given the other charge and relaxed. Each method relaxed both states at those spins, and followed each along the line through the minima, with closed shells kept unpolarised. Lower electronic states were searched for at both minima's structures, and not at the other points. The points take a looser SCF tolerance than the default, which moved a test's energy by under 0.2 meV. Where the carrier leaves its orbital on the defect, the difference of the two curves is extended as a straight line. Levels have Kumagai and Oba's correction (Phys. Rev. B 89, 195205), and count from that method's own band edges. The ions beyond the cell are added, as a second vibration that a point charge displaces, to the relaxation energies, Huang–Rhys factors, light, barriers and cross-sections. Cross-sections follow Alkauskas, Yan and Van de Walle (Phys. Rev. B 90, 075202), on each method's anharmonic curves. All take HSE06's electron–phonon coupling with the bands within 26 meV of the edge, uncorrected for the cell's charge, and a point charge's Sommerfeld factor at HSE06's harmonic mean mass. That analysis is by our own code. There is no spin–orbit coupling, dispersion term, vibrational entropy or narrowing of the gap by vibrations.", "lab_check": {"result": "This kind missed most of the marks that were set before it was compared with measurements. Only its levels passed. The figures are HSE06's, mostly for Si, Ge and GaN, and no gate oxide or silicon nitride was checked.", "levels": "Passed in HSE06 and DD-r²SCAN, and missed in the other two. 55 of 57 were found, and missed by 0.13 eV on average (10% of the gap), and by up to 0.67. DD-r²SCAN's missed by 0.13, HISS's by 0.18 and r²SCAN's by 0.28. Differences within a host missed by 0.14 eV, which is 90% of their mean size, though those over 0.2 eV had the right sign in 93% of pairs. The only three in oxides (Ga₂O₃ and ZnO) were all about 0.4 eV too shallow (34 to 71% of their depth). HSE06's gaps of GaN and AlN are 8% too narrow, and the other hybrids' 5 to 16% too wide. Oxides' gaps may be further off.", "relaxation_energies": "Missed. 20 were too large by 0.17 eV on average (53% of the measured mean), as an offset and not a factor, and the other hybrids' were larger still. In GaN about 0.07 eV of that comes from how the measured ones are defined. Changes within a host were good to 28%, and those over 0.1 eV had the right sign in 96% of pairs. Ten phonon energies were 37% too low, largely as they leave out the ions beyond the cell.", "light": "Missed. All 16 energies were too low, by 0.45 eV on average (17%; DD-r²SCAN's missed by 12% and HISS's by 11%) and by up to 1.3 in ZnO, though changes over 0.2 eV within a host all had the right sign. Ten widths in GaN were within 11% on average, but their order was unreliable.", "cross_sections": "Missed badly. 30 of 44 got a value. The 16 that release under three times their relaxation energy were off by a median factor of 10, and by up to 10⁵. The other 14 were off by a median factor of about 6,000, and by up to 10¹⁰ or more, nearly all too low, as were all 7 at attractive centres.", "barriers": "Missed. The cross-sections' own had a value for only 11, which missed by 0.02 eV on average, or as much as their size. Of the 16 classical barriers on the curves, 8 were under 0.1 eV, and the rest were 0.12 to 2.3 eV. So a high barrier or a small cross-section here doesn't show that the real capture is slow."}, "known_error": "A random sample, of 69 levels of 25 defects, was repeated in HSE06 in a cell about twice as large, at one k-point. In gaps over 2 eV the levels moved by 0.3% of the gap on average, the relaxation energies by 1.5% of their mean and the barriers by 5% of theirs. In narrower gaps those were 1.3%, 7% and 27%, the last mostly in a few cases. Cross-sections typically moved under twofold, but at worst by over 10⁵ (in Ge). By the later, fuller set of those repeats, about one in nine distances between the minima, and one in seven Huang–Rhys factors, moved by 10% or more. Searching 26 crossings in all coordinates changed their barriers by about 20% of their mean, and lowered 5 by over 0.1 eV. In a small cell, VASP's HSE06 repeated 172 sums of the two relaxation energies to 0.3% of their mean in the wider gaps, and to 0.5% in the narrower. In one more it ended in another electronic state, and was 55% higher. A barrier that rests on an extended curve is rough. Searching 47 defects again, with three times the random moves, found a state that was over 0.1 eV lower at 5 of their 154 stable charges (3%), all in oxides.", "definitions": "Q is the mass-weighted distance along the straight line from the higher charge's minimum (x = 0) to the lower's (x = 1). A charge's relaxation energy is its energy at the other's structure above its own minimum. Its phonon energy is from the cell's curvature along Q about that minimum, and its Huang–Rhys factor counts the phonons in its relaxation. A barrier on the curves is the least classical energy at which the two states meet, with the carrier at its band's edge. Tunnelling or a crossing off the line can make a real activation energy far lower, and a repulsive centre's field adds to it. Marcus's is (released − λ)²/4λ, for the mean relaxation energy λ, where the two are within twofold. A capture is inverted if it releases more than the final charge's relaxation energy. Light's energies are vertical ones, between the level and that band's edge. They're given where they lie in the gap and both charges keep the carrier on the defect, and don't show that it glows. A width is at half height, for a Gaussian. It takes one vibration along the line for all those in the cell, and so is narrower than they would give wherever soft and stiff ones both take part. A cross-section is for direct capture by many phonons alone, into one final structure, and is the coefficient over √(3kT/m), with the density-of-states mass. It leaves out capture through excited or hydrogen-like states, other vibrations, Auger capture and light, so a real one can be far larger. The carrier is taken to be in its band, though many oxides trap holes by themselves. A host's atom between the sites, with an empty site beside it, has sometimes just swung aside by about 1 Å, with its bonds whole. A small v is a vacancy.", "notes_with_values_in_HSE06_unless_they_name_another_method": ["Some of these results are doubtful; see the notes after them."], "band_gap_eV": {"HSE06": 1.35, "DD-r²SCAN": 1.48, "HISS": 1.73, "r²SCAN": 1.03}, "level_above_valence_band_eV": {"HSE06": 0.58, "DD-r²SCAN": 0.82, "HISS": 0.41, "r²SCAN": 0.71}, "distance_between_the_minima_u½Å": {"HSE06": 1.31, "DD-r²SCAN": 1.29, "HISS": 1.36, "r²SCAN": 1.25}, "longest_move_of_an_atom_Å": {"HSE06": 0.04, "DD-r²SCAN": 0.03, "HISS": 0.05, "r²SCAN": 0.03}, "part_of_each_relaxation_energy_from_ions_beyond_the_cell_eV": 0.03, "states": [{"charge": 0, "net_spin_μB": 5, "structure_in_HSE06": "One Fe lies on a 4-fold site of In, with 4 P at 2.40 Å.", "relaxation_energy_eV": {"HSE06": 0.12, "DD-r²SCAN": 0.11, "HISS": 0.15, "r²SCAN": 0.09}, "phonon_energy_meV": {"HSE06": 21, "DD-r²SCAN": 20, "HISS": 23, "r²SCAN": 18}, "Huang_Rhys_factor": {"HSE06": 5.1, "DD-r²SCAN": 4.7, "HISS": 5.8, "r²SCAN": 4.0}}, {"charge": -1, "net_spin_μB": 4, "structure_in_HSE06": "One Fe lies on a 4-fold site of In, with 4 P at 2.43 Å.", "relaxation_energy_eV": {"HSE06": 0.12, "DD-r²SCAN": 0.11, "HISS": 0.15, "r²SCAN": 0.09}, "phonon_energy_meV": {"HSE06": 22, "DD-r²SCAN": 21, "HISS": 23, "r²SCAN": 19}, "Huang_Rhys_factor": {"HSE06": 5.0, "DD-r²SCAN": 4.7, "HISS": 5.8, "r²SCAN": 4.1}}], "electron_capture": {"reaction": "Fe_In(0) + e⁻ → Fe_In(-1)", "centre": "neutral", "energy_released_eV": {"HSE06": 0.77, "DD-r²SCAN": 0.66, "HISS": 1.32, "r²SCAN": 0.32}, "barrier_on_the_curves_eV": {"HSE06": 0.88, "DD-r²SCAN": 0.7, "HISS": "over 2.5", "r²SCAN": 0.14}, "Marcus's_barrier_eV": {"HSE06": 0.85, "DD-r²SCAN": 0.69, "HISS": 2.34, "r²SCAN": 0.15}, "emitted_light_eV": {"HSE06": 0.64, "DD-r²SCAN": 0.55, "HISS": 1.17, "r²SCAN": 0.23}, "its_width_at_0_K_eV": {"HSE06": 0.13, "DD-r²SCAN": 0.12, "HISS": 0.15, "r²SCAN": 0.11}, "absorbed_light_that_frees_the_carrier_eV": {"HSE06": 0.89, "DD-r²SCAN": 0.77, "HISS": 1.46, "r²SCAN": 0.41}, "doubts_on_the_cross_section": "In HSE06 the capture releases over three times its relaxation energy, where one vibration gives far too little, and other routes usually take over. The coupling along the line is very weak, as it is where symmetry forbids it, so other vibrations, or a band just past the edge, may carry the capture.", "direct_multiphonon_cross_section_at_300_K_cm²": {"HSE06": "under 1e-24", "DD-r²SCAN": "under 1e-24", "HISS": "under 1e-24", "r²SCAN": 1.3e-20}, "in_HSE06": {"coupling_eV_per_u½Å": 0.0003, "coupling_taken_at": "Fe_In(0)", "Sommerfeld_factor_at_300_K": 1.0}}, "hole_capture": {"reaction": "Fe_In(-1) + h⁺ → Fe_In(0)", "centre": "attractive", "energy_released_eV": {"HSE06": 0.58, "DD-r²SCAN": 0.82, "HISS": 0.41, "r²SCAN": 0.71}, "barrier_on_the_curves_eV": {"HSE06": 0.46, "DD-r²SCAN": 1.25, "HISS": 0.12, "r²SCAN": 1.19}, "Marcus's_barrier_eV": {"HSE06": 0.44, "DD-r²SCAN": 1.15, "HISS": 0.12, "r²SCAN": 1.06}, "emitted_light_eV": {"HSE06": 0.46, "DD-r²SCAN": 0.71, "HISS": 0.27, "r²SCAN": 0.62}, "its_width_at_0_K_eV": {"HSE06": 0.13, "DD-r²SCAN": 0.12, "HISS": 0.15, "r²SCAN": 0.11}, "absorbed_light_that_frees_the_carrier_eV": {"HSE06": 0.71, "DD-r²SCAN": 0.93, "HISS": 0.56, "r²SCAN": 0.8}, "doubts_on_the_cross_section": "In HSE06 the capture releases over three times its relaxation energy, where one vibration gives far too little, and other routes usually take over. An attractive centre often captures much faster through its hydrogen-like states.", "direct_multiphonon_cross_section_at_300_K_cm²": {"HSE06": 4.7e-20, "DD-r²SCAN": "under 1e-24", "HISS": 7.3e-17, "r²SCAN": "under 1e-24"}, "in_HSE06": {"coupling_eV_per_u½Å": 0.0025, "coupling_taken_at": "Fe_In(0)", "Sommerfeld_factor_at_300_K": 5.4, "coefficient_at_300_K_cm³_per_s": 6.6e-13, "cross_section_cm²": {"150 K": 3.4e-21, "450 K": 3.4e-19}, "its_activation_energy_near_300_K_eV": 0.12}}, "agreement_between_methods": {"the_level_lies": {"in the gap's lower half": "HSE06 and HISS", "in the gap's upper half": "DD-r²SCAN and r²SCAN"}, "the_lower_barrier_on_the_curves_is": {"the hole's": "HSE06 and HISS", "the electron's": "DD-r²SCAN and r²SCAN"}, "the_electron's_capture_is": {"inverted": "HSE06, DD-r²SCAN, HISS and r²SCAN"}, "the_hole's_capture_is": {"inverted": "HSE06, DD-r²SCAN, HISS and r²SCAN"}, "range_of_λ_among_the_hybrids_as_percent_of_its_mean": 29}, "atoms_in_HSE06": {"orbital_that_takes_the_carrier": "By Löwdin's projections at x = 0.5 and one k-point, which can make like atoms differ, it has 90% on Fe1 (mostly d), and 0% on the half of the atoms that is furthest from the defect.", "bonds_and_near_distances_that_change_most_Å_from_0_to_-1": ["In1–P2 2.575 → 2.539", "In5–P1 2.576 → 2.539", "In3–P3 2.575 → 2.539", "In2–P2 2.575 → 2.539", "In6–P1 2.576 → 2.540", "In4–P4 2.575 → 2.539"], "columns": "atom | place at x = 0, in Å from the defect's middle | move to x = 1, in Å | moments at x = 0 and 1, in μB | Bader charges likewise", "nearest_atoms": ["Fe1 | 0.00 0.00 0.00 | 0.00 0.00 0.00 | 3.90 3.56 | 1.05 0.92", "P1 | -1.39 1.39 -1.39 | -0.02 0.03 -0.01 | 0.13 0.04 | -1.00 -1.01", "P2 | 1.39 1.39 1.39 | 0.01 0.03 0.01 | 0.13 0.04 | -1.00 -1.01", "P3 | 1.39 -1.39 -1.39 | 0.01 -0.03 -0.02 | 0.13 0.04 | -1.00 -1.01", "P4 | -1.39 -1.39 1.39 | -0.02 -0.03 0.01 | 0.13 0.05 | -1.00 -1.01", "In1 | 0.00 2.92 2.92 | 0.03 0.00 -0.01 | 0.02 0.01 | 0.98 0.98", "In2 | 2.92 2.92 0.00 | -0.01 0.00 0.03 | 0.02 0.01 | 0.98 0.98", "In3 | 0.00 -2.92 -2.92 | 0.03 0.00 0.01 | 0.02 0.01 | 0.98 0.98", "In4 | -2.92 -2.92 0.00 | 0.01 0.00 0.03 | 0.02 0.01 | 0.98 0.98", "In5 | 0.00 2.92 -2.92 | -0.03 0.00 0.01 | 0.02 0.01 | 0.98 0.98", "In6 | -2.92 2.92 0.00 | 0.01 0.00 -0.03 | 0.02 0.01 | 0.98 0.98"]}, "curves_in_HSE06": {"columns": "x | Q in u½Å | the cell's energy in eV above its own minimum, of Fe_In(0) | of Fe_In(-1). Brackets mark a point that the curve leaves out, as one charge's electrons are changing their state there or before it, and a dash one that wasn't obtained.", "points": ["-5.51 | -7.21 | 2.591 | 3.594", "-4.00 | -5.23 | 1.392 | 2.177", "-2.58 | -3.38 | 0.593 | 1.148", "-1.23 | -1.61 | 0.137 | 0.455", "0.00 | 0.00 | 0.000 | 0.094", "0.25 | 0.33 | 0.006 | 0.053", "0.50 | 0.65 | 0.023 | 0.024", "0.75 | 0.98 | 0.052 | 0.006", "1.00 | 1.31 | 0.094 | 0.000", "2.21 | 2.89 | 0.467 | 0.145", "3.46 | 4.52 | 1.166 | 0.610", "4.69 | 6.13 | 2.187 | 1.411", "5.95 | 7.78 | (3.149) | 2.613"]}, "host_crystal": {"primitive_cell_Å": ["2.9534 -2.9534 0.0000", "-2.9534 0.0000 -2.9533", "2.9534 2.9534 0.0000"], "supercell_matrix": [[-3, -6, -3], [-3, 0, 3], [-3, 0, -3]], "nearest_image_Å": 17.7, "means_over_directions_in_r²SCAN": {"optical_permittivity": 9.74, "static_permittivity": 12.7, "mean_longitudinal_optical_phonon_meV": 42}, "masses_of_one_band_and_valley_in_HSE06": {"electron": {"density_of_states": 0.081, "harmonic_mean": 0.081}, "hole": {"density_of_states": 0.68, "harmonic_mean": 0.17}}}, "notes_on_the_results": {"notes_with_values_in_HSE06_unless_they_name_another_method": ["In this host bonds that should be equal can come out slightly unequal. ", "This level was among the lab check's worse misses: in HSE06 the hole's cross-section was about 4 decades too small."]}, "run_times": ["HSE06 relaxation and search for lower electronic states in our DFT code, 3 runs (216 atoms): 51 to 143 s each on one H200.", "HSE06 in our DFT code: both charges' relaxations, the points of both curves, and the searches for lower electronic states (216 atoms): 765 s on one H200.", "HSE06 relaxation of the perfect supercell, and band edges in the primitive cell, in our DFT code (216 atoms): 15 s on one H100.", "HSE06 electron–phonon couplings with the band edges in our DFT code (216 atoms): 214 s on one H200.", "DD-r²SCAN in our DFT code: both charges' relaxations, the points of both curves, and the searches for lower electronic states (216 atoms): 1,008 s on one H200.", "DD-r²SCAN relaxation of the perfect supercell, and band edges in the primitive cell, in our DFT code (216 atoms): 30 s on one H200.", "HISS in our DFT code: both charges' relaxations, the points of both curves, and the searches for lower electronic states (216 atoms): 852 s on one H200.", "HISS relaxation of the perfect supercell, and band edges in the primitive cell, in our DFT code (216 atoms): 44 s on one H100.", "r²SCAN in our DFT code: both charges' relaxations, the points of both curves, and the searches for lower electronic states (216 atoms): 3,427 s on 32 vCPUs (AMD EPYC).", "r²SCAN relaxation of the perfect supercell, and band edges in the primitive cell, in our DFT code (216 atoms): 43 s on 32 vCPUs (AMD EPYC)."]}